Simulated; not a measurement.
{"material": "amorphous SiO₂/largely crystalline HfO₂ with an oxide layer of 75% Te and 25% Zr", "family": "dipole layers between amorphous silica and largely crystalline hafnia", "design": {"dopant": "Te", "codopant": "Zr", "share": 25}, "added_cations_1e14_per_cm2": {"Te": 5.44, "Zr": 1.81}, "method": "Learned potentials made this structure. NEP89 quenched the two films, and PET-MAD relaxed them, and then, with every mass set to 25 u, melted the middle of the stack at 5000 K, held it at 3200 K for 4.5 ps, cooled it to 1400 K in 9 ps and then to 100 K, and relaxed it. r²SCAN at 500 eV (PAW, Γ point, dipole correction) then relaxed it for up to 12 steps, towards 0.12 eV/Å. Atoms tagged 0 stayed where the potentials put them, and those tagged 2 moved as one body. The undoped stacks' and crystalline oxides' values were calculated beforehand in the DFT code, with the same PAW files. A threshold shift is the vacuum step of a blank, which is the same stack with a layer of HfO₂, less this stack's.", "check_against_measurements": "This method missed its check: for six elements, differences between mean shifts were 0.32 V off, where 0.25 was allowed and predicting no change gives 0.44. That supports a large change's direction, and not its size. The other quantities are unchecked. No measured shift was compared for Te. No measured shift was compared for Zr.", "limits": "There is no silicon channel, gate metal or fixed charge, and the layer was put at the interface by hand. The potentials have no explicit long-range electrostatics. PET-MAD's energies favour large dipoles more than r²SCAN's do, so it probably exaggerates differences between layers. The slab's free faces can set its gap. The melt's height is fixed by an assumed volume for each oxide, which the added thickness mostly repeats.", "note": "This is one small glass. Its step scatters from glass to glass by 0.6 to 1.2 V, depending on the layer, so only the mean of many is a prediction. A state's shares are as the DFT code divides it among the atoms, and another division would give other shares.", "zero_of_the_shifts": "The blank only adds HfO₂ to HfO₂, which should shift nothing, yet its vacuum step lies 0.26 ± 0.05 V from that of the stack with no layer, for an unknown cause. So the zero of these shifts is unsure by about that much, and those from the blank were mostly more negative than the measured ones.", "threshold_shift_of_all_cells_V": {"mean": -0.697, "standard_error": 0.067, "cells": 126, "mean_from_the_stack_with_no_layer": -0.439}, "r2SCAN": {"vacuum_step_hafnia_less_silica_eV": -0.858, "slab_gap_eV": 3.423, "highest_filled_state_shares": {"O": 0.76, "Si": 0.01, "Hf": 0.03, "Te": 0.2, "Zr": 0.0}, "lowest_empty_state_shares": {"O": 0.42, "Si": 0.01, "Hf": 0.03, "Te": 0.54, "Zr": 0.0}, "threshold_shift_V": -0.111, "largest_force_left_eV_per_angstrom": 0.768, "dopants": {"Te": {"effective_coordination_number": 3.3, "oxygen_bond_angstrom": 1.927, "share_of_its_oxygens_on_Si": 0.05, "share_of_its_oxygens_on_Hf": 0.74}, "Zr": {"effective_coordination_number": 4.98, "oxygen_bond_angstrom": 2.068, "share_of_its_oxygens_on_Si": 0.73, "share_of_its_oxygens_on_Hf": 0.18}}, "Si_O_Si_bridges": 43, "oxygens_on_one_Si": 10, "O_O_bonds": 0}, "structure_from_the_learned_potentials": {"cell_angstrom": [10.5, 10.5, 30.0], "elements": "O O O Si O O Si O O Si Si Si O O Si Si O Si O Si O Si Si Si O O Si O Si O O O Si Si O O Si O O Si O O Si O O O O O O O O O O Si O Si Si O O Si O O O O O O O O Si O O O O Hf Hf O O O O O O O O Hf Hf O O Hf O O O Hf O O O O Hf Hf O O O O Hf O Hf O O O Hf O Hf Hf O O O O O Hf Hf Hf O O O Hf Hf O O Hf O Hf O O O Hf O Hf O O O O Hf O Hf O O O Te Zr O Zr O O O O O Te Te O O O Te O Te O Te O O O", "tags": "011011110011110001000010000011011101011110111101000011001110011110001010212112212221211212111111112222111222212212111221122122111222221121122211111111111111111111111111", "positions_angstrom": [[9.99, 1.163, 5.396], [6.923, 1.199, 10.922], [4.882, 0.663, 13.115], [6.334, 0.602, 7.186], [10.242, 8.177, 9.331], [7.573, 5.54, 12.428], [8.226, 4.097, 11.957], [0.41, 9.383, 11.411], [8.33, 4.993, 7.888], [7.31, 4.896, 9.152], [0.095, 1.645, 9.242], [4.209, 8.526, 9.842], [6.48, 7.813, 12.136], [0.541, 2.721, 10.34], [10.016, 8.405, 7.776], [2.273, 7.023, 7.006], [2.165, 5.665, 6.108], [7.574, 6.867, 11.447], [5.89, 4.426, 8.472], [10.462, 2.546, 6.185], [2.137, 4.033, 8.177], [7.879, 7.685, 5.962], [3.57, 3.758, 11.58], [8.198, 4.75, 6.272], [9.816, 9.944, 7.276], [5.176, 10.099, 6.634], [4.969, 8.501, 6.856], [7.59, 0.715, 6.167], [4.793, 3.44, 17.044], [7.22, 6.337, 9.945], [8.616, 7.689, 7.4], [4.783, 3.953, 12.686], [0.698, 4.018, 11.249], [9.65, 8.632, 10.748], [2.608, 6.528, 8.531], [7.814, 3.901, 10.374], [9.007, 10.452, 5.95], [2.165, 1.839, 14.278], [4.11, 2.355, 10.981], [7.792, 0.362, 9.901], [2.564, 0.111, 11.775], [3.49, 7.952, 6.411], [4.872, 7.492, 12.365], [9.105, 7.371, 11.594], [9.116, 1.2, 9.622], [3.3, 2.92, 16.619], [8.546, 9.016, 5.199], [9.834, 4.17, 12.123], [6.987, 0.029, 8.551], [0.841, 7.789, 7.055], [8.214, 6.169, 5.429], [1.482, 3.083, 5.824], [4.349, 7.245, 10.841], [4.066, 10.142, 12.171], [6.249, 7.796, 6.118], [5.566, 3.624, 7.073], [2.328, 5.168, 9.328], [4.695, 6.314, 13.416], [1.164, 0.45, 9.412], [2.477, 4.132, 6.592], [10.492, 2.224, 7.768], [2.451, 9.785, 14.983], [4.805, 9.796, 10.718], [2.62, 8.907, 9.736], [3.529, 4.798, 10.335], [5.664, 2.043, 7.386], [4.088, 3.887, 6.445], [4.992, 8.235, 8.444], [1.701, 9.96, 10.567], [6.736, 4.058, 6.025], [0.975, 5.269, 10.25], [9.41, 3.754, 5.842], [3.522, 0.365, 22.787], [9.12, 0.446, 20.643], [2.11, 5.622, 23.272], [5.236, 10.356, 19.69], [1.101, 7.02, 14.761], [8.73, 2.123, 24.752], [8.732, 9.119, 24.753], [4.853, 5.455, 20.666], [0.994, 0.372, 22.987], [6.246, 3.873, 22.987], [0.673, 9.123, 24.799], [6.424, 5.558, 19.113], [10.026, 0.371, 24.379], [1.331, 8.882, 17.408], [2.399, 5.631, 21.144], [2.111, 9.122, 23.273], [0.932, 5.734, 17.232], [8.731, 5.623, 24.754], [10.119, 9.1, 20.843], [3.514, 3.821, 20.628], [2.412, 2.144, 21.245], [9.197, 8.038, 16.286], [7.6, 5.675, 21.04], [7.802, 0.325, 19.072], [6.678, 9.026, 19.128], [0.846, 8.859, 15.572], [8.774, 7.366, 22.795], [3.48, 9.12, 24.745], [8.774, 0.367, 22.796], [0.672, 2.123, 24.8], [9.041, 7.309, 20.728], [7.909, 7.301, 19.007], [1.112, 8.931, 19.348], [6.246, 0.374, 22.987], [3.521, 3.869, 22.789], [0.993, 3.872, 22.984], [4.774, 7.372, 24.374], [10.221, 5.572, 21.034], [7.362, 9.123, 23.28], [2.109, 2.123, 23.272], [7.528, 8.984, 21.045], [5.92, 2.122, 24.8], [4.796, 4.478, 18.307], [10.094, 2.243, 20.413], [9.47, 5.367, 15.572], [4.773, 0.371, 24.373], [10.026, 3.871, 24.378], [3.573, 0.553, 20.674], [7.657, 1.968, 21.171], [0.996, 7.371, 22.986], [6.247, 7.373, 22.989], [1.051, 5.548, 19.432], [4.774, 3.872, 24.373], [5.921, 5.621, 24.801], [2.462, 7.182, 19.202], [9.138, 6.165, 17.478], [10.192, 10.316, 14.681], [7.361, 2.123, 23.279], [3.479, 2.12, 24.743], [3.481, 5.623, 24.744], [0.674, 5.621, 24.799], [10.026, 7.371, 24.378], [9.69, 4.672, 18.806], [8.904, 3.904, 20.617], [3.523, 7.368, 22.788], [5.34, 7.436, 19.122], [0.02, 0.205, 18.988], [8.771, 3.87, 22.796], [7.361, 5.623, 23.281], [5.92, 9.124, 24.8], [6.422, 1.832, 19.347], [4.088, 8.748, 12.982], [4.832, 2.293, 20.48], [10.38, 7.292, 19.068], [0.229, 1.48, 13.891], [6.069, 5.127, 14.166], [7.34, 5.492, 17.368], [5.74, 2.12, 12.131], [5.41, 4.128, 15.659], [7.364, 3.197, 12.984], [2.52, 0.808, 18.971], [5.692, 2.16, 17.521], [6.892, 6.814, 14.995], [7.548, 8.532, 15.465], [3.041, 1.01, 15.78], [2.408, 9.353, 20.964], [6.649, 8.971, 17.038], [10.035, 2.727, 15.005], [3.894, 7.157, 20.532], [2.026, 3.814, 12.184], [0.969, 1.823, 18.482], [7.262, 3.678, 19.395], [0.83, 5.245, 15.398], [1.337, 1.039, 16.676], [8.289, 9.475, 10.565], [2.103, 3.847, 19.23]]}, "structure_after_r2SCAN": {"cell_angstrom": [10.5, 10.5, 30.0], "elements": "O O O Si O O Si O O Si Si Si O O Si Si O Si O Si O Si Si Si O O Si O Si O O O Si Si O O Si O O Si O O Si O O O O O O O O O O Si O Si Si O O Si O O O O O O O O Si O O O O Hf Hf O O O O O O O O Hf Hf O O Hf O O O Hf O O O O Hf Hf O O O O Hf O Hf O O O Hf O Hf Hf O O O O O Hf Hf Hf O O O Hf Hf O O Hf O Hf O O O Hf O Hf O O O O Hf O Hf O O O Te Zr O Zr O O O O O Te Te O O O Te O Te O Te O O O", "tags": "011011110011110001000010000011011101011110111101000011001110011110001010212112212221211212111111112222111222212212111221122122111222221121122211111111111111111111111111", "positions_angstrom": [[9.99, 1.163, 5.396], [6.831, 1.209, 10.904], [4.864, 0.538, 13.142], [6.334, 0.602, 7.186], [10.2, 8.173, 9.332], [7.543, 5.459, 12.391], [8.238, 4.051, 11.911], [0.4, 9.333, 11.422], [8.33, 4.993, 7.888], [7.31, 4.896, 9.152], [0.075, 1.65, 9.26], [4.188, 8.447, 9.852], [6.408, 7.734, 12.11], [0.542, 2.73, 10.349], [10.016, 8.405, 7.776], [2.273, 7.023, 7.006], [2.165, 5.665, 6.108], [7.526, 6.809, 11.453], [5.89, 4.426, 8.472], [10.462, 2.546, 6.185], [2.137, 4.033, 8.177], [7.879, 7.685, 5.962], [3.641, 3.728, 11.505], [8.198, 4.75, 6.272], [9.816, 9.944, 7.276], [5.176, 10.099, 6.634], [4.969, 8.501, 6.856], [7.59, 0.715, 6.167], [4.145, 2.982, 16.246], [7.188, 6.325, 9.932], [8.616, 7.689, 7.4], [4.988, 4.02, 12.396], [0.76, 4.01, 11.272], [9.614, 8.625, 10.756], [2.608, 6.528, 8.531], [7.899, 3.897, 10.316], [9.007, 10.452, 5.95], [1.155, 1.418, 13.707], [4.057, 2.23, 11.064], [7.755, 0.393, 9.917], [2.61, -0.002, 11.773], [3.49, 7.952, 6.411], [4.818, 7.329, 12.404], [9.043, 7.362, 11.585], [9.075, 1.253, 9.628], [2.659, 2.568, 15.687], [8.546, 9.016, 5.199], [9.868, 4.162, 12.149], [6.987, 0.029, 8.551], [0.841, 7.789, 7.055], [8.214, 6.169, 5.429], [1.482, 3.083, 5.824], [4.257, 7.164, 10.864], [4.102, 10.009, 12.166], [6.249, 7.796, 6.118], [5.566, 3.624, 7.073], [2.333, 5.162, 9.321], [4.672, 6.151, 13.457], [1.118, 0.434, 9.46], [2.477, 4.132, 6.592], [10.492, 2.224, 7.768], [1.634, 9.384, 14.428], [4.84, 9.678, 10.726], [2.613, 8.889, 9.705], [3.572, 4.707, 10.222], [5.664, 2.043, 7.386], [4.088, 3.887, 6.445], [4.992, 8.235, 8.444], [1.696, 9.916, 10.581], [6.736, 4.058, 6.025], [1.002, 5.269, 10.267], [9.41, 3.754, 5.842], [2.498, -0.078, 22.331], [8.202, 0.122, 20.187], [1.085, 5.179, 22.816], [4.272, 9.954, 19.28], [0.117, 6.719, 14.404], [7.706, 1.681, 24.296], [7.708, 8.676, 24.297], [3.774, 4.888, 19.844], [-0.03, -0.07, 22.531], [5.221, 3.431, 22.531], [-0.352, 8.68, 24.343], [5.392, 5.121, 18.356], [9.002, -0.071, 23.923], [0.694, 8.493, 17.044], [1.386, 5.139, 20.688], [1.086, 8.679, 22.816], [-0.151, 5.378, 16.761], [7.707, 5.181, 24.298], [9.069, 8.716, 20.357], [2.398, 3.325, 20.23], [1.35, 1.666, 20.791], [8.546, 8.019, 16.179], [6.583, 5.264, 20.596], [6.845, -0.092, 18.716], [5.669, 8.614, 18.721], [0.083, 8.566, 15.247], [7.749, 6.924, 22.339], [2.456, 8.677, 24.289], [7.75, -0.075, 22.34], [-0.353, 1.68, 24.344], [7.992, 6.875, 20.274], [6.893, 6.82, 18.453], [0.136, 8.506, 18.907], [5.222, -0.068, 22.531], [2.496, 3.426, 22.333], [-0.032, 3.429, 22.528], [3.749, 6.929, 23.918], [9.211, 5.134, 20.577], [6.338, 8.68, 22.824], [1.084, 1.68, 22.816], [6.464, 8.425, 20.589], [4.895, 1.68, 24.344], [3.996, 4.221, 17.282], [9.083, 1.917, 19.89], [8.462, 5.093, 15.026], [3.749, -0.072, 23.916], [9.002, 3.429, 23.922], [2.59, 0.119, 20.225], [6.655, 1.61, 20.692], [-0.029, 6.929, 22.53], [5.223, 6.931, 22.533], [0.014, 5.11, 18.986], [3.749, 3.429, 23.917], [4.896, 5.179, 24.345], [1.477, 6.678, 18.768], [8.202, 5.941, 16.991], [9.316, 10.038, 14.452], [6.336, 1.68, 22.823], [2.454, 1.678, 24.286], [2.456, 5.181, 24.288], [-0.351, 5.178, 24.343], [9.002, 6.928, 23.922], [8.564, 4.404, 18.311], [7.818, 3.527, 20.143], [2.498, 6.925, 22.331], [4.315, 7.019, 18.578], [-0.871, -0.184, 18.497], [7.747, 3.428, 22.34], [6.337, 5.18, 22.825], [4.896, 8.682, 24.344], [5.418, 1.405, 18.901], [4.094, 8.631, 13.02], [3.804, 1.899, 19.991], [9.4, 6.893, 18.636], [-0.794, 1.276, 13.757], [6.113, 4.999, 14.334], [6.378, 5.172, 16.537], [5.709, 2.073, 12.234], [5.144, 3.432, 15.006], [7.493, 3.04, 12.899], [1.641, 0.516, 18.507], [4.78, 1.699, 17.051], [6.65, 6.992, 14.744], [7.007, 8.713, 15.264], [2.286, 0.634, 15.073], [1.439, 8.916, 20.454], [5.834, 8.826, 16.705], [9.394, 2.388, 15.185], [2.943, 6.634, 20.0], [2.112, 3.843, 12.169], [0.093, 1.39, 17.877], [6.193, 3.307, 18.851], [-0.142, 4.929, 14.932], [0.709, 0.563, 16.183], [8.291, 9.529, 10.604], [1.104, 3.423, 18.693]]}, "run_times": ["melt and quench of 2 cells with the learned potential PET-MAD, 64 runs (168 atoms): 2,189 to 7,628 s each on 4 vCPUs (AMD EPYC, Intel Xeon).", "r²SCAN relaxation, 128 runs (168 atoms): 124 to 956 s each on 16 vCPUs (AMD EPYC, Intel Xeon).", "HSE06 single point, 3 runs (168 atoms): 392 to 545 s each on 16 vCPUs (AMD EPYC)."]}